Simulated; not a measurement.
{"formula": "RbSb", "space_group": "P2_12_12_1", "property": "the band gap in LAK, TASK, mTASK or HLE17, semilocal stand-ins for a hybrid", "method": {"name": "a meta-GGA made for gaps, starting from the crystal as relaxed in r²SCAN+rVV10", "program": "VASP 6.6.1", "settings": {"functional": "TASK"}, "run_in": "TASK", "in_general": "Each meta-GGA is self-consistent on the ground state's structure and magnetic order, without spin–orbit coupling. Against measured gaps, our mean signed errors for s–p semiconductors and for insulators over 4.5 eV were: TASK +0.1 and −0.5 eV, mTASK +0.4 and +0.5, LAK −0.2 and −2.4, HLE17 −0.3 and −1.7, and r²SCAN −0.6 and −2.5. All were low for oxides with empty d shells, and TASK averaged −0.7 in oxides and fluorides. VASP gives the levels, and our own scripts find the band edges. Any check in GPAW calls Libxc through a wrapper of our own for LAK and HLE17, and makes some of its PAW files afresh.", "caveats": ["Where Na or a heavier alkali is a main cation, and any other metal is Bi or of groups 1 and 2, TASK can make a gap far too wide."]}, "notes": ["Where Na or a heavier alkali is a main cation, and any other metal is Bi or of groups 1 and 2, TASK can make a gap far too wide. TASK gives CsK₂Sb 2.9 eV, for a measured 1.2 (as quoted by Aryal et al., 2025). In our 19 such crystals to which r²SCAN gives under 3.5 eV, TASK lay 1.1 eV over HSE06 on average, though HSE06 may itself be too low."], "structure": {"cell": {"a": 7.188, "b": 7.288, "c": 12.781}, "sites": [["Rb", "4a", 0.0909, 0.101, 0.4177], ["Rb", "4a", 0.1756, 0.3388, 0.7844], ["Sb", "4a", 0.0891, 0.554, 0.533], ["Sb", "4a", 0.177, 0.1694, 0.1214]], "relaxed_in": "r²SCAN+rVV10", "starting_structure": "a measured one from the Crystallography Open Database"}, "values": {"band_gap_in_TASK_in_eV": 1.44, "excess_of_the_least_direct_gap_over_the_band_gap_in_TASK_in_eV": 0}, "notes_on_the_results": {"notes": ["Band gap in TASK, by VASP, on the structure that r²SCAN+rVV10 gave: 1.44 eV, direct, at Γ.", "Band gap in r²SCAN+rVV10 itself, by our DFT code in the ground state: 0.84 eV, direct, at Γ."]}, "run_times": {"this_calculation": ["VASP, TASK ground state and band-edge search (16 atoms, 36 k-points): 9.5 min on 16 vCPUs (AMD EPYC)."]}}